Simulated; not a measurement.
{"title": "Os dissolved in Ir", "series": ["Guests in Ir, on the host's site", "Os in elemental metals, on the host's site"], "method": "Plane-wave PAW DFT in our DFT code, in a neutral periodic cell of the ideal crystal, of fixed size, at 0 K, with no zero-point energy or spin–orbit coupling. The learned potential PET-OMat-S 1.0 proposed starting structures, and gives none of the values. r²SCAN relaxed them with quicker settings: a 2×2×2 k-mesh, a smearing of 0.2 eV, coarser grids, larger cores for a host's late metals, and plane waves that fade out around 390 eV. r²SCAN's energies are single points at those structures, on a 6×6×6 mesh (interpolated from a coarser one) with that cutoff at 570 eV and a search for lower electronic and magnetic states, and are extrapolated from a smearing of 0.1 eV to none. PBEsol, RPBE and optB86b-vdW gave single points on the coarse mesh, with spin only where r²SCAN has moments and with those structures stretched to each one's own lattice, and take r²SCAN's correction for the mesh.", "definitions": "A solution energy is that of putting one guest atom in the crystal, and is positive where that costs energy. The guest comes from hexagonal close-packed Os. A removed host atom joins the host. A relaxation volume is by how much the defect would swell a free crystal, from the cell's pressure. The strain energy is roughly what that swelling would take off the solution energy, and hasn't been taken off. A route's highest saddle includes the making of any vacancy, and so is its activation energy in equilibrium, along its easiest direction. Routes and sites that aren't listed aren't compared, and may be lower.", "known_errors": "These solution energies haven't been checked against measurements. In metals, solutes' activation energies by vacancies were on average 6% off the measured ones, and their differences 74%. That misses our mark for the differences. In tests, a final mesh 1.6 times as dense moved 9 solution energies by 0.03 eV on average (0.9% of their size, and 0.06 eV at most). Cells of twice the size moved 15 solution energies by 0.05 eV on average (1.4% of their size, and 0.19 eV at most). VASP in our DFT code's place moved 9 solution energies by 0.01 eV on average (0.3% of their size, and 0.03 eV at most).", "host": {"name": "Ir", "structure": "face-centred cubic", "space_group": "Fm-3m (225)", "r²SCAN lattice constants, Å": [3.845, 3.845, 3.845], "r²SCAN bulk modulus, GPa": 377, "supercell": "108 sites, at least 11.53 Å from their images"}, "sites": {"on the Ir site": {"solution energy, eV": {"r²SCAN": -0.01, "PBEsol": -0.03, "RPBE": 0.0, "optB86b-vdW": -0.01}, "agreement": "r²SCAN, PBEsol, RPBE and optB86b-vdW put it from -0.03 to 0.00 eV.", "in r²SCAN": {"guest's nearest atoms' distances, Å": {"Ir": [2.7, 2.71, 2.71, 2.71, 2.71, 2.71, 2.71, 2.71, 2.71, 2.71, 2.71, 2.71]}, "guest's Bader charge, e": 0.35, "guest's Bader volume, Å³": 13.5, "guest's moment, μB": 0.0, "relaxation volume, Å³": -0.2, "those distances in the perfect crystal, Å": {"Ir": [2.72, 2.72, 2.72, 2.72, 2.72, 2.72, 2.72, 2.72, 2.72, 2.72, 2.72, 2.72]}, "guest's distance from the site, Å": 0.0, "largest move of a host atom, Å": 0.01, "strain energy of the fixed cell, eV": 0.0, "atoms around the guest (x y z from it, Å)": "Ir 0.00 1.91 1.91; Ir 1.91 0.00 1.91; Ir 1.91 1.91 0.00; Ir 0.00 1.91 -1.91; Ir 0.00 -1.91 1.91; Ir 1.91 -1.91 0.00; Ir 1.91 0.00 -1.91; Ir 0.00 -1.91 -1.91; Ir -1.91 0.00 1.91; Ir -1.91 1.91 0.00; Ir -1.91 0.00 -1.91; Ir -1.91 -1.91 0.00"}}}, "compared": {"each route's highest saddle over the guest on its lowest site, eV": {"by vacancies": {"r²SCAN": 4.85, "PBEsol": 5.2, "RPBE": 4.48, "optB86b-vdW": 4.88}}}, "run_times": ["r²SCAN relaxation of the perfect supercell, in our DFT code (108 atoms): 62 s on 16 vCPUs (AMD EPYC).", "r²SCAN single points at the full cutoff, on the fine mesh with a search for lower electronic states, and on the coarse mesh, in our DFT code (108 atoms): 1,034 s on 16 vCPUs (AMD EPYC).", "single points in PBEsol, RPBE, optB86b-vdW, in our DFT code (108 atoms): 226 s on 8 vCPUs (AMD EPYC).", "relaxations of a reference crystal or molecule in each functional, in our DFT code, 4 runs (1 to 2 atoms): 8 to 20 s each on 8 vCPUs (AMD EPYC).", "a search for single sites' forms with the learned potential PET-OMat-S 1.0, which only proposes structures (108 atoms): 33 s on 4 vCPUs (Intel Xeon).", "r²SCAN relaxations of one site, in our DFT code (108 atoms): 223 s on 8 vCPUs (AMD EPYC 9755).", "r²SCAN single points at the full cutoff, on the fine mesh with a search for lower electronic states, and on the coarse mesh, in our DFT code (108 atoms): 57 s on one H100.", "single points in PBEsol, RPBE, optB86b-vdW, in our DFT code (108 atoms): 11 s on one H100."]}